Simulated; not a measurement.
{"formula": "SrGa2S4", "space_group": "Fddd", "property": "relaxed structure and ground state", "method": {"name": "PBEsol", "program": "VASP 6.6.1", "in_general": "The crystal is relaxed with density functional theory in VASP, a plane-wave PAW code, using PBEsol, a GGA functional, with spin. DFT starts from a learned potential's guess (PET-MAD or PET-OMat) where that lies near the starting structure, and from the starting structure too where the guess goes far. A few collinear magnetic orders are tried wherever a moment survives, and the relaxation keeps the starting symmetry unless such an order lowers it. All this is at 0 K, for perfectly ordered crystals, without zero-point energy, spin–orbit coupling, a Hubbard U or long-range dispersion forces. VASP gives the energies, forces and stresses, and our own optimiser moves the atoms and the cell, with the stress corrected for the finite cutoff."}, "values": {"volume_Å3_per_atom": 22.94, "density_g_per_cm3": 3.67, "formation_energy_eV_per_atom": -1.2, "band_gap_eV": 2.78, "least_direct_gap_eV": 2.79, "magnetic_order": "none"}, "structure": {"origin_choice": 2, "cell": {"a": 12.147, "b": 20.381, "c": 20.757}, "sites": [["Sr", "8a", 0.125, 0.125, 0.125], ["Sr", "8b", 0.125, 0.125, 0.625], ["Sr", "16g", 0.125, 0.125, 0.3732], ["Ga", "32h", 0.0854, 0.3041, 0.2498], ["Ga", "32h", 0.1239, 0.2622, 0.7506], ["S", "32h", 0.0012, 0, 0.9166], ["S", "32h", 0.0013, 0.2503, 0.6669], ["S", "32h", 0.0024, 0.3442, 0.4989], ["S", "32h", 0.0156, 0.0798, 0.7511]], "relaxed_in": "PBEsol", "starting_structure": "a calculated one from the Materials Project", "before_relaxation": {"space_group": "Fddd", "origin_choice": 2, "cell": {"a": 12.242, "b": 20.575, "c": 20.993}, "sites": [["Sr", "8a", 0.125, 0.125, 0.125], ["Sr", "8b", 0.125, 0.125, 0.625], ["Sr", "16g", 0.125, 0.125, 0.3733], ["Ga", "32h", 0.0857, 0.3034, 0.2499], ["Ga", "32h", 0.1235, 0.2628, 0.7504], ["S", "32h", 0.001, 0, 0.9179], ["S", "32h", 0.0011, 0.2503, 0.6683], ["S", "32h", 0.0061, 0.3452, 0.499], ["S", "32h", 0.0149, 0.0772, 0.751]]}}, "notes_on_the_results": {"notes": ["Relaxed SrGa₂S₄: space group Fddd, 56 atoms in the primitive cell, 22.94 Å³ per atom, 3.67 g/cm³", "Neighbours: Sr1, Sr2 and Sr3 have 8 S at 3.07 to 3.10 Å. Ga1 and Ga2 have 4 S at 2.25 to 2.31 Å [GaS₄, with angles of 97 to 123°]. S1 and S2 have 2 Ga at 2.30 Å (82 to 83° apart) and 2 Sr at 3.07 to 3.10 Å. S3 and S4 have 2 Ga at 2.25 to 2.31 Å (112° apart) and 2 Sr at 3.07 to 3.08 Å. The shortest Ga–Ga distance is 3.03 Å and Sr–Ga 3.82 Å.", "Formation energy: −1.200 eV per atom, from fcc Sr (space group Fm-3m), α-Ga (space group Cmce) and orthorhombic S₈ (space group Fddd).", "Magnetism: no moments survive from a start with parallel spins.", "Band gap (PBEsol): 2.78 eV, indirect, from a point near k = (0, 0.78, 0) to a point near k = (0, 0.37, 0). At their nearest, the two edges' k-points lie 0.13 Å⁻¹ apart. The least direct gap is 2.79 eV, at a point near k = (0, 0.45, 0). Here k is in the reciprocal axes of the conventional cell."]}, "run_times": {"this_calculation": ["The learned potential PET-MAD, first guess at the structure, which DFT may not use (56 atoms): 9 s on 4 vCPUs (AMD EPYC).", "VASP, PBEsol single point, 2 runs (56 atoms): 4.4 min (16 k-points) and 14 min (4 k-points, spin-polarised, light settings) on 32 vCPUs (AMD EPYC).", "The learned potential PET-OMat, finite-difference Hessian to precondition DFT's relaxation (56 atoms): 11 s on 4 vCPUs (AMD EPYC).", "VASP, PBEsol relaxation (56 atoms, 4 k-points, 4 steps): 7.2 min on 32 vCPUs (AMD EPYC).", "VASP, PBEsol single point with band energies (56 atoms, 2×2×2 k-mesh, bands at 101 k-points): 28 min on 32 vCPUs (AMD EPYC).", "Together these used 29 vCPU-hours."]}}